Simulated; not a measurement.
{"defect": "F in place of O", "place": "2.2 Å from the electrode's outer plane at interface 1", "stack": "amorphous SiO₂ between Pt(111) electrodes", "series": ["F in place of O, in a stack of amorphous SiO₂ between Pt(111) electrodes, by its depth", "Impurities in place of O at interface 1, in a stack of amorphous SiO₂ between Pt(111) electrodes, by the element", "F in place of O at the interface, for amorphous SiO₂ between electrodes, by the electrode"], "model": "The clean cell has 189 atoms and an area of 101 Å², with sides of 10.0 and 10.0 Å. It repeats the electrode and the oxide with no vacuum, so it's a shorted capacitor with two interfaces, whose outer planes of metal are 21.1 Å apart. The electrode is 5 atomic planes of fcc Pt(111). It has r²SCAN's lattice. The oxide has its exact formula, with no further oxygen for the electrode. The learned potential PET-MAD melted the oxide and cooled it over 19 ps to its bulk's density, with springs that kept the electrode whole, the silica fully bonded and the layers from mixing. r²SCAN took the lowest of 2 such stacks, tried 28 local disturbances on it (none of the last round lowered it by over 0.06 eV), and relaxed its atoms and period. It is one model, and a real interface has many structures. A barrier comes from a straight line through the oxide's inner potentials, extended towards the metal, though in a glass they can bend. ", "method": "Plane-wave PAW DFT, with waves that fade out about a cutoff of 510 eV and end at 561, a shifted 2×2×1 k-mesh and 0.2 eV of Gaussian smearing, extrapolated to none. The meta-GGA r²SCAN relaxed all the atoms. The screened hybrid HSE06, the meta-GGA LAK and the GGA PBEsol are single points on its structures. Each functional's last run had a search for lower electronic states, and a free spin unless a note says otherwise. A hybrid gives the oxide the widest gap of these, and is the least suited to the metal. The learned potential PET-MAD relaxed 13 starts at this site. r²SCAN relaxed 3 of the resulting forms. Before r²SCAN's lowest form was chosen, another learned potential relaxed 64 distortions of the best so far, which gave no new form to try. The lattice is the clean stack's. Every formation energy includes r²SCAN's step to a 4×4×1 mesh, which is +0.03 eV. The oxide's band edges are its bulk's in the same functional, lined up by the potential at its inner atoms. A glass's lie in the tails of its bands. The cell is neutral, so any charge on the defect comes from the electrodes, whose Fermi level sets it. Every value is for this cell's 9.9 × 10¹³ defects per cm², with no correction to a lone defect. Inside the oxide that density favours smaller charges, lowers a positive defect's levels and raises a negative one's. No value has vibrations or temperature.", "known_errors": "Against 10 measured barriers for electrons, in stacks with stoichiometric interfaces, HSE06 was 1.34 eV off on average (42% of their size), mostly too low. That failed our check, as it did no better between like cases than predicting no change. Against 8 measured barriers for electrons, in stacks with oxidised interfaces, HSE06 was 0.80 eV off on average (25% of their size), mostly too low. That failed our check, as it did no better between like cases than predicting no change. A defect's shift of the barrier had the measured sign in 9 of 9 cases in HSE06, as a median over sites, though 7 of those medians were under 0.1 eV. No formation energy or size of a shift was checked. Where this model's barriers differ from a real gate's, a defect inside the oxide can take another charge there, and its energy differs by about its charge times that. In r²SCAN, doubling the cell's area (at one k-point) lowered the formation energies of charged defects inside the oxide by 0.07 to 0.21 eV in HfO₂ (four cases, averaging 3.5% of their mean size) and by 0.4 to 0.5 eV in SiO₂ (three, 23%). It moved two in amorphous Al₂O₃ by −0.1 and +0.7 eV, the second of which had rebuilt the small cell's glass, and two at an interface by up to 0.06 eV. A harder search, from other random starts, agreed within 0.02 eV in 22 of 23 sampled cases, and lowered one O vacancy in a glass by 1.4 eV (23%). Both used only PET-MAD. Further starts from another learned potential lowered 5 of 50 cases by over 0.1 eV, by a median of 0.4 eV (19%) and up to 4.8, and the method says whether this case had those. No search annealed, so a lower form can still be missed, above all in a glass.", "notes": ["In r²SCAN the bonding also changed over 5 Å from the defect (Pt2–O132, Pt13–O132 and Pt5–O186), which is particular to this model, and the bands' shifts include that dipole. Atoms there moved by up to 1.1 Å, so in another cell the energy could differ by half an eV or more.", "With a free spin HSE06 makes a false magnet of this electrode (0.54 μB on its average atom), so its values here have no spin.", "With a free spin LAK makes a false magnet of this electrode (0.50 μB on its average atom), so its values here have no spin."], "conventions": "A formation energy exchanges atoms with F₂ molecules and O₂ molecules. Edges and peaks count from the Fermi level, and the near atoms' places from the defect, with z rising through the oxide from interface 1 to 2. The barrier runs from the Fermi level to the oxide's conduction edge. The bands' shift fades towards a far electrode because the two are shorted. The barrier's shift follows that of the bands back to the nearer interface, and a positive one raises the electrode's effective work function. A peak is one in the density of Kohn–Sham states on the oxide's atoms near the defect, between −5 and +2.8 eV, and isn't a charge transition level. An orbital of both spins that lay wholly on those atoms would count as two states.", "the_site_in_the_clean_stack_in_r²SCAN": [{"atom": "O137", "bonds_angstrom": ["Si 1.63", "Pt 2.17", "Pt 2.24"], "bader_charge": -1.33}], "formation_energy_eV": {"HSE06": -1.58, "LAK": -1.44, "r²SCAN": -1.46, "PBEsol": -1.24}, "electron_barrier_of_the_clean_interface_eV": {"HSE06": 3.89, "LAK": 3.2, "r²SCAN": 3.5, "PBEsol": 3.14}, "shift_of_that_barrier_eV": {"HSE06": -0.19, "LAK": -0.18, "r²SCAN": -0.17, "PBEsol": -0.13}, "agreement_of_the_functionals": {"formation_energy": "the same sign in all, with a spread of 0.34 eV, or 24% of its mean size", "shift_of_the_barrier": "the same sign in all, with a spread of 0.06 eV, or 36% of its mean size"}, "relaxed_structure": {"r²SCAN": {"bonds_angstrom": {"F190": {"Si109": 1.58}}, "new_bonds_between_host_atoms_angstrom": {"Pt2–O132": 2.18, "Pt13–O132": 2.43}, "broken_bonds_angstrom": {"Pt5–O186": 3.01}, "largest_move_of_a_host_atom_angstrom": {"within 5 Å": 0.6, "beyond": 1.08}, "near_atoms_angstrom": {"F190": [0.0, 0.0, 0.0], "Si109": [0.09, -1.04, 1.19], "O165": [-1.17, -0.61, 2.09], "O126": [1.57, -0.83, 1.77], "O147": [-0.02, -2.57, 0.74], "Pt73": [0.7, 1.21, -2.38], "Pt72": [-0.09, -1.52, -2.37], "Pt69": [-2.0, 0.49, -2.32], "Pt61": [2.63, -0.82, -2.28], "Si103": [0.59, -3.81, -0.14], "Si129": [2.26, -0.3, 3.13], "O97": [1.37, 0.97, 3.56], "Si104": [-2.46, -0.56, 3.04], "Pt70": [-1.24, 3.21, -2.3], "Pt68": [-2.77, -2.14, -2.27], "Pt75": [1.87, -3.44, -2.01], "O107": [-3.61, 0.48, 2.58]}}}, "electrons": {"HSE06": {"oxide_edges_nearest_the_defect_in_the_clean_stack_eV": {"valence": -3.58, "conduction": 3.89}, "those_edges_as_the_layer_of_defects_shifts_them_eV": {"valence": -3.75, "conduction": 3.72}, "peaks_that_it_adds_in_that_gap": "none found", "bader_electrons_gained_by_the_electrode": 0.43, "bader_charges": {"F190": -0.88, "Si109": 3.35}, "their_changes_from_the_clean_stack": {"Si109": 0.02}, "shift_of_the_oxide's_bands_eV_by_distance_from_that_interface": {"5 Å": -0.16, "8 Å": -0.18, "11 Å": -0.22, "14 Å": -0.21, "17 Å": -0.22}}, "LAK": {"oxide_edges_nearest_the_defect_in_the_clean_stack_eV": {"valence": -3.02, "conduction": 3.2}, "those_edges_as_the_layer_of_defects_shifts_them_eV": {"valence": -3.19, "conduction": 3.03}, "peaks_that_it_adds_in_that_gap": "none found", "bader_electrons_gained_by_the_electrode": 0.45, "bader_charges": {"F190": -0.9, "Si109": 3.4}, "their_changes_from_the_clean_stack": {"Si109": 0.02}, "shift_of_the_oxide's_bands_eV_by_distance_from_that_interface": {"5 Å": -0.16, "8 Å": -0.19, "11 Å": -0.22, "14 Å": -0.22, "17 Å": -0.23}}, "r²SCAN": {"oxide_edges_nearest_the_defect_in_the_clean_stack_eV": {"valence": -2.86, "conduction": 3.5}, "those_edges_as_the_layer_of_defects_shifts_them_eV": {"valence": -3.01, "conduction": 3.35}, "peaks_that_it_adds_in_that_gap": "none found", "bader_electrons_gained_by_the_electrode": 0.43, "bader_charges": {"F190": -0.88, "Si109": 3.37}, "their_changes_from_the_clean_stack": {"Si109": 0.02}, "spin_on_the_near_atoms_muB": 0.0, "shift_of_the_oxide's_bands_eV_by_distance_from_that_interface": {"5 Å": -0.15, "8 Å": -0.17, "11 Å": -0.21, "14 Å": -0.21, "17 Å": -0.22}}, "PBEsol": {"oxide_edges_nearest_the_defect_in_the_clean_stack_eV": {"valence": -2.49, "conduction": 3.14}, "those_edges_as_the_layer_of_defects_shifts_them_eV": {"valence": -2.61, "conduction": 3.02}, "peaks_that_it_adds_in_that_gap": "none found", "bader_electrons_gained_by_the_electrode": 0.39, "bader_charges": {"F190": -0.86, "Si109": 3.29}, "their_changes_from_the_clean_stack": {"Si109": 0.03}, "spin_on_the_near_atoms_muB": 0.0, "shift_of_the_oxide's_bands_eV_by_distance_from_that_interface": {"5 Å": -0.12, "8 Å": -0.14, "11 Å": -0.2, "14 Å": -0.2, "17 Å": -0.21}}}, "run_times": ["search of the defect's forms with the learned potential PET-MAD (189 atoms): 139 s on 16 vCPUs (Intel Xeon).", "relaxation with r²SCAN, 5 runs (189 atoms): 81 to 788 s each on 16 vCPUs (AMD EPYC, Intel Xeon).", "single point with r²SCAN, 2 runs (189 atoms): 917 to 969 s each on 16 vCPUs (AMD EPYC).", "relaxations with a learned potential, and not DFT (189 atoms): 9 s on one shared H100.", "single point with r²SCAN, 2 runs (189 atoms): 101 to 239 s each on 32 vCPUs (AMD EPYC, AMD EPYC 9755).", "single point with HSE06, 2 runs (189 atoms): 50 to 254 s each on one H200.", "single point with HSE06 (189 atoms): 53 s on one H100.", "single point with LAK, 3 runs (189 atoms): 237 to 2,340 s each on 16 vCPUs (AMD EPYC, Intel Xeon 6975P-C).", "single point with PBEsol, 2 runs (189 atoms): 429 to 1,230 s each on 16 vCPUs (AMD EPYC, AMD EPYC 9755)."]}